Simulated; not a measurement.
{"series": "Ti(N(CH3)2)2Cl2* + AlCl3* → Ti(N(CH3)2)2Cl* + AlCl4*, on the clean faces of conductors", "what_changes": "the face", "about": "These values are gathered from the members' own records, and the series may have further members that aren't given here. A pair of members is compared in the methods that have both. The methods disagree on it if two put it in opposite orders, each by more than any stated margin, and it's otherwise too close to tell if one is within that margin. Signs are counted likewise. A percentage is null where the mean size is within the margin. Agreement between methods doesn't show that they're right.", "quantities": [{"quantity": "the reaction's energy, in eV", "methods_and_checks": ["Plane-wave PAW DFT. rev-vdW-DF2 made the structures and vibrations, from starts that learned potentials proposed, and r²SCAN+rVV10, optB88-vdW and RPBE are single points on those structures. optB88-vdW is close kin to rev-vdW-DF2, so their agreement shows little, and RPBE has no dispersion, so it binds large fragments too weakly. A star marks what is adsorbed. Each fragment is alone in its cell on a clean face, where a film that grows is crowded and rough. Energies are electronic, with no zero-point energy unless they say so. Against 9 binding energies of H, O and small molecules on Ru, Rh and Ir, derived from measurements, the mean absolute error was 0.33 eV (29% of the mean size) in rev-vdW-DF2, 0.49 (43%) in r²SCAN+rVV10, 0.33 (29%) in optB88-vdW and 0.29 (25%) in RPBE. In rev-vdW-DF2, all of them were too strong. RPBE's error is mostly that of NH₃ and two alkanes, which it binds too weakly or not at all. In rev-vdW-DF2, 7 differences between them of over 0.2 eV (0.61 on average) were 25% off, and 100% had the right sign. So rev-vdW-DF2 missed our pass mark (0.2 eV and 25%, with differences under 50% off and 85% right in sign). Trends between faces are barely tested. No measured case had a halogen, a precursor or a large ligand, or was on Mo or a compound. In all 26 whole reactions that were checked against tabulated enthalpies (of metal halides, carbonyls and RuO₄), all four methods put the way from the gaseous precursor to the film too far uphill, by a mean 1.6 to 1.9 eV a molecule (47% to 57% of the mean size). Their spread doesn't show this error, and how it's shared among the steps is unknown."], "members": [{"member": "Al₃Ti(110)", "rev-vdW-DF2": 0.48, "r²SCAN+rVV10": 0.52, "optB88-vdW": 0.49, "RPBE": 0.34}, {"member": "γ-TiAl(110)", "rev-vdW-DF2": 0.51, "r²SCAN+rVV10": 0.54, "optB88-vdW": 0.53, "RPBE": 0.36}]}, {"quantity": "the barrier, as the rise from the reactants to the highest of them, the top and the products, in eV"}]}